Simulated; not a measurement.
{"material": "amorphous Ge₃₁Ga₁₁Se₅₈", "nominal_atomic_percent": {"Ga": 11.0, "Ge": 31.0, "Se": 58.0}, "how_its_cells_were_made": "A learned potential (a NEP) cooled 6 melts of about 100 atoms (starting temperature 1200 K) at 0.7 K/ps, under 0.3 GPa, and another, PET-MAD, annealed them. VASP, in r²SCAN+rVV10 without spin, then relaxed each glass's atoms and volume at 0 K. The melts were cooled under a load, which was chosen to bring six trial glasses near their measured densities. So fast a quench leaves more disorder than a real glass has, and the composition may really crystallise or unmix.", "cell": "Number 2 of 6. One cell's values scatter about the glass's.", "atoms_in_the_cell": {"Ga": 12, "Ge": 31, "Se": 58}, "structure": {"method": "A learned potential's quench, last relaxed in r²SCAN+rVV10 by our DFT code.", "cubic_cell_side_angstrom": 13.992, "positions_angstrom": {"Ga": [[0.25, 1.98, 13.26], [8.21, 2.36, 13.03], [3.07, 12.04, 8.22], [8.49, 3.0, 7.37], [6.5, 11.08, 9.62], [0.12, 3.88, 10.9], [2.44, 1.37, 6.57], [0.39, 10.92, 8.82], [0.44, 7.14, 9.53], [8.39, 9.44, 11.95], [8.68, 13.13, 12.16], [1.71, 5.01, 0.82]], "Ge": [[0.04, 12.73, 6.15], [5.52, 10.52, 0.41], [6.75, 11.32, 6.32], [1.49, 6.68, 4.56], [5.91, 6.83, 4.17], [12.49, 6.66, 1.54], [2.35, 13.5, 0.84], [10.75, 6.11, 12.3], [2.75, 4.64, 8.16], [3.31, 9.78, 2.77], [10.26, 5.59, 5.85], [13.82, 3.97, 5.26], [4.97, 4.0, 7.13], [7.95, 1.11, 3.09], [11.21, 2.96, 0.6], [12.5, 13.15, 13.29], [0.69, 10.2, 0.58], [9.94, 8.53, 3.84], [10.98, 10.06, 13.64], [4.14, 2.74, 0.96], [6.86, 9.76, 4.32], [3.3, 6.01, 11.56], [10.28, 12.63, 5.32], [11.83, 9.69, 6.76], [3.32, 4.52, 4.08], [13.45, 8.17, 5.41], [8.02, 13.58, 8.22], [5.83, 0.01, 0.22], [10.73, 2.47, 4.39], [9.13, 6.85, 0.42], [7.2, 5.99, 11.69]], "Se": [[12.25, 8.58, 3.2], [10.43, 0.29, 3.35], [7.85, 12.8, 0.43], [6.37, 2.66, 8.46], [5.93, 1.8, 12.68], [12.78, 5.42, 9.78], [9.81, 1.02, 8.05], [8.72, 2.89, 1.34], [3.4, 9.1, 0.5], [6.12, 9.75, 11.53], [2.22, 6.91, 7.86], [9.98, 1.06, 12.05], [8.42, 3.11, 4.83], [0.99, 3.16, 7.5], [12.5, 11.74, 4.62], [10.13, 11.14, 11.53], [6.02, 5.99, 6.49], [1.6, 7.59, 11.62], [12.92, 9.03, 9.11], [9.06, 7.42, 10.82], [8.55, 11.16, 8.09], [0.95, 7.01, 1.97], [9.07, 10.81, 3.55], [4.26, 12.44, 13.35], [12.28, 8.17, 13.08], [2.62, 3.94, 10.5], [12.71, 6.03, 6.36], [6.79, 6.53, 13.94], [3.32, 0.35, 8.49], [8.8, 9.33, 0.37], [5.34, 4.92, 2.81], [13.14, 12.98, 8.3], [12.93, 0.96, 1.02], [1.35, 11.02, 2.89], [2.61, 1.5, 13.24], [1.59, 10.93, 6.55], [13.87, 4.42, 13.39], [9.56, 4.98, 8.08], [9.7, 8.11, 6.17], [2.31, 10.93, 10.17], [6.81, 13.38, 10.36], [6.56, 13.72, 6.37], [8.56, 4.1, 11.39], [8.85, 6.64, 2.85], [0.88, 12.3, 13.12], [11.81, 3.91, 2.85], [4.95, 0.68, 2.29], [13.52, 1.62, 11.02], [5.0, 10.47, 7.83], [1.15, 0.37, 4.86], [3.83, 5.37, 13.73], [12.1, 2.42, 6.26], [2.01, 3.19, 2.41], [4.29, 2.51, 5.33], [3.54, 8.18, 4.53], [11.94, 11.5, 1.17], [5.32, 6.35, 10.26], [5.21, 11.27, 3.09]]}}, "density": {"method": "The volume that VASP's r²SCAN+rVV10 gave after the learned potential's quench.", "known_error": "It was about 4% under the measured density in 32 chalcogenide glasses and films.", "g_per_cm3": 4.65}, "thermal_conductivity": {"method": "Calculated by the harmonic theory of Allen and Feldman, in r²SCAN+rVV10 without spin, by our plane-wave PAW DFT code. That relaxed the cell's atoms again at its volume, to 0.003 eV/Å, and found its force constants by perturbation theory, at 420 eV and Γ. They were interpolated to 4×4×4 wavevectors, with the long-ranged forces of the Born charges. A mode's diffusivity sums its couplings to the others by the heat flux, and we gave that sum's delta function a Gaussian's standard deviation of 0.42 meV, which is four spacings of the lower half of the modes. The modes have Bose–Einstein statistics, and the structure is frozen at every temperature. Anharmonicity, the long free paths of sound waves, any electrons' heat and a film's interfaces are left out.", "known_error": "It usually reads low, and it failed its check on changes. For about 35 chalcogenide glasses and films at room temperature, it gave a median of about 0.75 of the measured value, and 0.6 to 1.15 for eight in ten. Most bulk selenides read about 0.7, as did Ge₂Sb₂Te₅, the best-measured film, while one laboratory's films and two Te-rich glasses mostly read high. It followed the changes among bulk Ge–Ga–Se glasses, but among like tellurides it did worse than assuming none. Other temperatures are unchecked, and many such glasses soften or crystallise below 600 K.", "at_300_k_w_per_m_k": 0.196, "along_x_y_and_z_at_300_k_w_per_m_k": [0.213, 0.211, 0.163], "by_temperature_w_per_m_k": {"100 K": 0.172, "150 K": 0.185, "200 K": 0.191, "250 K": 0.194, "300 K": 0.196, "400 K": 0.197, "500 K": 0.198, "600 K": 0.199}}, "dielectric_response": {"method": "Perturbation theory in r²SCAN+rVV10 by our DFT code, on one shifted k-point, with the ions' part from the harmonic modes at Γ. One soft mode can dominate that part in a cell.", "known_error": "These weren't checked against measurements, and defect levels in a quenched cell's gap can inflate them. In 99 chalcogenide cells the electronic constant was a median 6% above that of a method in VASP, and the static one 9%. In this cell, the program warned that the k-points may be too few for this response.", "electronic_dielectric_constant": 8.78, "static_dielectric_constant": 20.1, "mean_born_charges_e": {"Ga": 2.48, "Ge": 2.27, "Se": -1.73}}, "run_times": ["r²SCAN+rVV10 relaxation, perturbation theory with a field and Allen–Feldman sums in our DFT code (101 atoms): 3,314 s on 16 vCPUs (AMD EPYC)."]}